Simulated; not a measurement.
{"material": "amorphous Be₀.₅Si₀.₅O₁.₀₉N₀.₂₇ on Ge", "family": "amorphous insulators on silicon, germanium and other cubic channels", "design": {"channel": "Ge", "host": "Si", "guest": "Be", "share": 0.5, "nitrogen": 0.2}, "what": "one cell of amorphous Be₀.₅Si₀.₅O₁.₀₉N₀.₂₇", "formula": "Be28N16O60Si28", "method": "Quenched from the melt with the learned potential PET-MAD, which also gave the vibrations, and relaxed with its cell in r²SCAN (our DFT code). The gap with vibrations is from one snapshot, so its difference from the gap at rest is noisy. A gap is at Γ. It passes over one filled level for every 20 anions, and up to as many empty ones that are spread over fewer than ten atoms. The optical permittivity is from r²SCAN in VASP.", "check_against_measurements": {"summary": "This method failed its check, against internal photoemission from one group on 12 channels and photoemission from seven groups on silicon. Between channels, a change in the insulator's conduction edge over the channel's valence edge was 0.68 eV off (root mean square), where 0.5 was allowed and predicting no change gives 0.70. A change of insulator was 0.69 eV off for electrons, against 0.64, and 0.87 for holes, against 0.92. Without silica, both were about twice as far off as predicting no change. Against internal photoemission, the conduction edges of insulators other than silica lay 0.5 eV too low on silicon, on average, and 0.5 eV too high on germanium. Barriers for holes were 0.7 eV too high on average, and Al₂O₃'s and HfO₂'s on silicon 0.9 to 2.3 eV too high. Nine of the alloy channels weren't compared, SiGe among them. The channel's gap, which the barrier for electrons subtracts, is unchecked, as are the density, the permittivity and the bonds.", "properties": {}}, "caveats": ["By our own rule, a cell is partly crystallised if its cations' strongest Bragg peak is over half a perfect crystal's. Glassy ones have 0.15 to 0.4 of it, and some lie between.", "The hybrid's gaps of these glasses can miss those of real films by about 2 eV either way. Silica's is 9.9 eV against a measured 8.9 (Afanas'ev and Stesmans, 2000)."], "quench_ps": 14.7, "partly_crystallised": false, "density_g_cm3": 2.471, "optical_permittivity_zz": 2.69, "gap_ev": {"r2scan": 5.015, "hse06": 6.022, "dielectric_dependent_pbe0": 7.901, "dielectric_dependent_pbe0_with_vibrations": 7.538}, "cations": {"Be": {"anions_around": 3.357, "median_bond_angstrom": 1.622}, "Si": {"anions_around": 4.036, "median_bond_angstrom": 1.65}}, "largest_force_left_ev_angstrom": 0.034, "structure_from_learned_potential": {"lattice_angstrom": [[11.383, 0.0, 0.0], [0.0, 11.383, 0.0], [0.0, 0.0, 11.383]], "sites_fractional": [["Si", 0.4776, 0.4265, 0.3479], ["O", 0.3848, 0.1647, 0.8514], ["Si", 0.0953, 0.8311, 0.5867], ["Si", 0.9443, 0.7406, 0.803], ["O", 0.769, 0.5623, 0.1556], ["O", 0.7931, 0.7156, 0.7775], ["Be", 0.957, 0.6525, 0.5604], ["O", 0.4139, 0.2071, 0.6416], ["N", 0.1521, 0.7445, 0.0047], ["O", 0.9334, 0.7095, 0.1304], ["Si", 0.737, 0.7131, 0.6379], ["Si", 0.5073, 0.0588, 0.1441], ["Be", 0.2702, 0.0056, 0.0814], ["O", 0.3903, 0.0895, 0.0667], ["O", 0.2371, 0.5667, 0.6322], ["O", 0.5991, 0.3741, 0.0026], ["Si", 0.1346, 0.5626, 0.5343], ["Be", 0.1109, 0.7776, 0.3797], ["O", 0.483, 0.1339, 0.4321], ["O", 0.3714, 0.7669, 0.9095], ["Si", 0.0905, 0.4158, 0.1404], ["Si", 0.0617, 0.7653, 0.1329], ["Si", 0.5609, 0.5515, 0.7506], ["N", 0.7202, 0.7535, 0.0201], ["Si", 0.0878, 0.199, 0.4857], ["Si", 0.6241, 0.7883, 0.3325], ["Be", 0.4427, 0.6538, 0.2198], ["N", 0.0576, 0.2908, 0.6031], ["O", 0.4126, 0.5474, 0.3045], ["O", 0.5847, 0.0402, 0.7302], ["Be", 0.1316, 0.4384, 0.9148], ["Be", 0.687, 0.7195, 0.8872], ["N", 0.2267, 0.4285, 0.2145], ["N", 0.352, 0.6377, 0.1172], ["Be", 0.4239, 0.2181, 0.511], ["N", 0.1012, 0.9082, 0.4458], ["O", 0.4472, 0.9906, 0.2621], ["O", 0.6904, 0.2361, 0.7181], ["N", 0.1265, 0.2758, 0.0944], ["Si", 0.12, 0.2765, 0.739], ["O", 0.0969, 0.5051, 0.0292], ["O", 0.7318, 0.0702, 0.5642], ["N", 0.615, 0.9229, 0.4062], ["O", 0.6173, 0.6246, 0.634], ["O", 0.8372, 0.4109, 0.9595], ["Si", 0.3582, 0.8875, 0.6359], ["Be", 0.954, 0.975, 0.7601], ["Si", 0.7327, 0.3326, 0.0112], ["O", 0.1787, 0.0629, 0.1756], ["O", 0.3663, 0.3429, 0.4029], ["Si", 0.1004, 0.886, 0.9509], ["Be", 0.9234, 0.3918, 0.8617], ["Be", 0.5024, 0.3605, 0.0908], ["O", 0.9659, 0.0015, 0.2696], ["Be", 0.6435, 0.2629, 0.24], ["Be", 0.2275, 0.984, 0.4674], ["Si", 0.7273, 0.9438, 0.5039], ["O", 0.5055, 0.7705, 0.2487], ["O", 0.3522, 0.998, 0.7278], ["Si", 0.7446, 0.3616, 0.6931], ["O", 0.6962, 0.8521, 0.6224], ["Si", 0.2858, 0.4971, 0.7435], ["O", 0.5623, 0.938, 0.0844], ["O", 0.9651, 0.1268, 0.9783], ["O", 0.9721, 0.1175, 0.4661], ["Be", 0.5851, 0.9019, 0.7321], ["Be", 0.1433, 0.1884, 0.2156], ["O", 0.5718, 0.6497, 0.8502], ["O", 0.044, 0.9047, 0.0868], ["N", 0.5777, 0.4491, 0.4542], ["Be", 0.3211, 0.23, 0.7391], ["Be", 0.481, 0.7668, 0.8381], ["O", 0.3232, 0.8721, 0.1123], ["Be", 0.3925, 0.1978, 0.9796], ["Be", 0.1107, 0.6196, 0.937], ["N", 0.9864, 0.8713, 0.8593], ["O", 0.7723, 0.9863, 0.0025], ["O", 0.2074, 0.9821, 0.9411], ["O", 0.6883, 0.2554, 0.3658], ["O", 0.0065, 0.5209, 0.5877], ["O", 0.214, 0.5345, 0.8601], ["Si", 0.9732, 0.9871, 0.4077], ["Si", 0.7903, 0.702, 0.1382], ["O", 0.1273, 0.7483, 0.2525], ["Si", 0.6699, 0.8906, 0.9987], ["O", 0.7454, 0.2022, 0.956], ["Be", 0.1433, 0.0638, 0.6564], ["Be", 0.2722, 0.0594, 0.8312], ["N", 0.3669, 0.932, 0.4902], ["Si", 0.7079, 0.3765, 0.4299], ["Si", 0.2262, 0.3692, 0.3555], ["O", 0.5302, 0.3668, 0.2284], ["O", 0.8237, 0.6612, 0.5458], ["Be", 0.2635, 0.3277, 0.1093], ["O", 0.1912, 0.1024, 0.5305], ["O", 0.6516, 0.4462, 0.757], ["Be", 0.4317, 0.8693, 0.1922], ["Be", 0.3084, 0.542, 0.2032], ["O", 0.2292, 0.8241, 0.6455], ["Be", 0.0576, 0.0041, 0.178], ["Si", 0.4781, 0.9966, 0.4105], ["Be", 0.4542, 0.1026, 0.7304], ["O", 0.1782, 0.4751, 0.4347], ["O", 0.6121, 0.8584, 0.8652], ["N", 0.0909, 0.6976, 0.4928], ["O", 0.8574, 0.913, 0.4565], ["Be", 0.0495, 0.2312, 0.9767], ["O", 0.8768, 0.393, 0.7346], ["O", 0.7405, 0.7766, 0.2515], ["Si", 0.8278, 0.4486, 0.2163], ["O", 0.0503, 0.9633, 0.6598], ["O", 0.9692, 0.4383, 0.2076], ["O", 0.3788, 0.3153, 0.0474], ["O", 0.7771, 0.3744, 0.5553], ["N", 0.1423, 0.2482, 0.3534], ["Si", 0.8355, 0.0941, 0.9312], ["O", 0.9874, 0.7531, 0.6646], ["O", 0.5957, 0.1599, 0.1645], ["N", 0.056, 0.3327, 0.8635], ["Be", 0.5989, 0.5815, 0.495], ["O", 0.9952, 0.6269, 0.8639], ["O", 0.7993, 0.4563, 0.3534], ["Be", 0.9602, 0.3966, 0.6185], ["O", 0.6142, 0.6871, 0.4248], ["Si", 0.3081, 0.7474, 0.0327], ["O", 0.7607, 0.3321, 0.1584], ["O", 0.4269, 0.5118, 0.7405], ["Si", 0.7177, 0.0988, 0.7034], ["O", 0.4722, 0.819, 0.6979], ["N", 0.1831, 0.1472, 0.7598], ["N", 0.8354, 0.0557, 0.7834], ["O", 0.2554, 0.3561, 0.7344]]}, "structure_after_r2scan": {"lattice_angstrom": [[11.08, -0.063, 0.133], [-0.063, 11.733, -0.077], [0.133, -0.077, 11.493]], "sites_fractional": [["Si", 0.4699, 0.4344, 0.3422], ["O", 0.3802, 0.157, 0.8621], ["Si", 0.1032, 0.8296, 0.5888], ["Si", 0.9447, 0.7455, 0.8035], ["O", 0.7563, 0.5618, 0.1509], ["O", 0.7918, 0.7192, 0.7759], ["Be", 0.9614, 0.6562, 0.5641], ["O", 0.4301, 0.1967, 0.6606], ["N", 0.1486, 0.7465, 0.0051], ["O", 0.931, 0.703, 0.1292], ["Si", 0.7377, 0.7157, 0.6377], ["Si", 0.5099, 0.0579, 0.1526], ["Be", 0.269, 0.0055, 0.0825], ["O", 0.3938, 0.0852, 0.0734], ["O", 0.2492, 0.5463, 0.6096], ["O", 0.5962, 0.3648, 0.0008], ["Si", 0.1368, 0.5636, 0.5243], ["Be", 0.1143, 0.7788, 0.3817], ["O", 0.4924, 0.1254, 0.4364], ["O", 0.3714, 0.7718, 0.9111], ["Si", 0.0848, 0.4201, 0.1287], ["Si", 0.0579, 0.7669, 0.1342], ["Si", 0.5648, 0.5523, 0.7518], ["N", 0.7194, 0.7551, 0.0223], ["Si", 0.0929, 0.2009, 0.4806], ["Si", 0.6206, 0.7857, 0.3375], ["Be", 0.4389, 0.6606, 0.2177], ["N", 0.0642, 0.2935, 0.5977], ["O", 0.4132, 0.5524, 0.2924], ["O", 0.5897, 0.0381, 0.7449], ["Be", 0.1282, 0.4416, 0.9016], ["Be", 0.6866, 0.7224, 0.8885], ["N", 0.2211, 0.4337, 0.2025], ["N", 0.3489, 0.6451, 0.1152], ["Be", 0.4473, 0.1887, 0.536], ["N", 0.1096, 0.9061, 0.4508], ["O", 0.4471, 0.9889, 0.2685], ["O", 0.6977, 0.2349, 0.7147], ["N", 0.1169, 0.2802, 0.0904], ["Si", 0.1231, 0.2746, 0.7333], ["O", 0.0965, 0.5045, 0.0169], ["O", 0.7277, 0.0641, 0.5683], ["N", 0.6202, 0.9185, 0.4083], ["O", 0.62, 0.623, 0.6352], ["O", 0.8379, 0.4013, 0.9551], ["Si", 0.3623, 0.8867, 0.6421], ["Be", 0.962, 0.9753, 0.7621], ["Si", 0.7321, 0.3255, 0.011], ["O", 0.1715, 0.0689, 0.1697], ["O", 0.3519, 0.3595, 0.3879], ["Si", 0.0975, 0.8851, 0.9538], ["Be", 0.9224, 0.3825, 0.8545], ["Be", 0.5001, 0.3551, 0.0936], ["O", 0.9674, 0.9937, 0.2793], ["Be", 0.6394, 0.2663, 0.2437], ["Be", 0.2341, 0.9854, 0.4705], ["Si", 0.7289, 0.9397, 0.5099], ["O", 0.5005, 0.7743, 0.2534], ["O", 0.3497, 0.9945, 0.7336], ["Si", 0.7432, 0.3616, 0.6895], ["O", 0.6978, 0.8514, 0.6263], ["Si", 0.2863, 0.4911, 0.7299], ["O", 0.5644, 0.9373, 0.0935], ["O", 0.9697, 0.1251, 0.9738], ["O", 0.9787, 0.1119, 0.4717], ["Be", 0.5914, 0.9031, 0.7411], ["Be", 0.1329, 0.1921, 0.2088], ["O", 0.5722, 0.6505, 0.8497], ["O", 0.0379, 0.9023, 0.09], ["N", 0.5674, 0.458, 0.4505], ["Be", 0.3257, 0.2253, 0.7492], ["Be", 0.4823, 0.7669, 0.8378], ["O", 0.3219, 0.8744, 0.1141], ["Be", 0.3928, 0.1896, 0.9889], ["Be", 0.1062, 0.6214, 0.9347], ["N", 0.986, 0.8733, 0.8596], ["O", 0.7744, 0.9856, 0.9997], ["O", 0.2056, 0.9816, 0.9436], ["O", 0.6826, 0.2653, 0.3683], ["O", 0.0085, 0.5262, 0.5903], ["O", 0.2058, 0.5356, 0.8398], ["Si", 0.9805, 0.9837, 0.4155], ["Si", 0.7844, 0.6978, 0.1375], ["O", 0.122, 0.7559, 0.2533], ["Si", 0.6721, 0.8889, 0.0026], ["O", 0.7442, 0.1963, 0.9597], ["Be", 0.15, 0.067, 0.6507], ["Be", 0.2643, 0.0588, 0.8341], ["N", 0.3717, 0.9322, 0.499], ["Si", 0.6994, 0.3856, 0.4288], ["Si", 0.2135, 0.3769, 0.3426], ["O", 0.529, 0.3682, 0.2276], ["O", 0.8272, 0.6686, 0.5428], ["Be", 0.2573, 0.3287, 0.1062], ["O", 0.2, 0.107, 0.5236], ["O", 0.6507, 0.4451, 0.7581], ["Be", 0.4359, 0.8719, 0.1904], ["Be", 0.3077, 0.5448, 0.1939], ["O", 0.2358, 0.815, 0.6504], ["Be", 0.0539, 0.0009, 0.1806], ["Si", 0.4832, 0.9914, 0.4137], ["Be", 0.4565, 0.0939, 0.7484], ["O", 0.1547, 0.4822, 0.4139], ["O", 0.6144, 0.8562, 0.8704], ["N", 0.0993, 0.6991, 0.4941], ["O", 0.864, 0.9102, 0.4677], ["Be", 0.0489, 0.2328, 0.9716], ["O", 0.8793, 0.3917, 0.7285], ["O", 0.7392, 0.7676, 0.2549], ["Si", 0.8184, 0.4539, 0.2116], ["O", 0.0626, 0.9618, 0.6619], ["O", 0.9633, 0.4505, 0.1987], ["O", 0.3772, 0.3049, 0.0522], ["O", 0.7667, 0.383, 0.5531], ["N", 0.1345, 0.2525, 0.3456], ["Si", 0.8371, 0.0926, 0.9296], ["O", 0.9913, 0.7566, 0.6663], ["O", 0.5976, 0.1588, 0.1741], ["N", 0.0576, 0.3303, 0.8579], ["Be", 0.5918, 0.5853, 0.4959], ["O", 0.9906, 0.6353, 0.8643], ["O", 0.7925, 0.4624, 0.3489], ["Be", 0.9704, 0.4014, 0.6175], ["O", 0.6032, 0.6922, 0.4328], ["Si", 0.3069, 0.752, 0.0342], ["O", 0.7584, 0.3347, 0.1565], ["O", 0.4286, 0.5136, 0.738], ["Si", 0.7224, 0.0996, 0.706], ["O", 0.4773, 0.8224, 0.7034], ["N", 0.1842, 0.1485, 0.756], ["N", 0.8417, 0.0573, 0.7825], ["O", 0.2638, 0.3513, 0.7319]]}, "run_times": ["r²SCAN and HSE06 on the channel's crystal in our DFT code (8 atoms): 44 s on 16 vCPUs (Intel Xeon).", "melt, quench and vibrations of the glass with PET-MAD, 6 runs (132 atoms): 3,693 to 4,147 s each on 4 vCPUs (AMD EPYC).", "r²SCAN relaxation of the glass in our DFT code, 6 runs (132 atoms): 195 to 330 s each on 16 vCPUs (AMD EPYC, Intel Xeon).", "levels of the glass in our DFT code, once with HSE06 and twice with dielectric-dependent PBE0, 6 runs (132 atoms): 140 to 276 s each on 16 vCPUs (AMD EPYC, Intel Xeon).", "melt and quench of the insulator on the channel with PET-MAD, 10 runs (268 atoms): 1,279 to 1,551 s each on 16 vCPUs (AMD EPYC).", "r²SCAN relaxation of the stack in our DFT code, 10 runs (268 atoms): 266 to 785 s each on 16 vCPUs (AMD EPYC, Intel Xeon)."]}